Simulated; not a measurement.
{"property": "adsorption energy", "adsorbate": "CHF3", "adsorbate_name": "trifluoromethane", "adsorbate_formula": "CHF3", "surface": "bare CoSi₂(111), ending in a Si–Co–Si trilayer", "series": ["Adsorption of the fluoromethanes on bare CoSi₂(111), ending in a Si–Co–Si trilayer, changing the number of F", "Adsorption of compounds of C on bare CoSi₂(111), ending in a Si–Co–Si trilayer, changing the ligands", "Adsorption of CHF3 on bare silicides and aluminides, changing the compound"], "definition": "The energy of the slab with one adsorbate, less those of the relaxed clean slab and the free adsorbate, so that a negative one means binding. It has no zero-point, thermal or spin–orbit term.", "method": "Plane-wave PAW DFT, with a dipole correction and Gaussian smearing of 0.2 eV, extrapolated to none. r²SCAN+rVV10 relaxed the slabs at a cutoff of 570 eV with a shifted 3×3 mesh. rev-vdW-DF2 and vdW-DF2 each relaxed the lowest structure and its references again, with no search of its own (so a looser form may be lower in it) and with the slab scaled to its own lattice, at 510 eV (570 for vdW-DF2). The free adsorbate is in a box, at Γ with 0.01 eV of smearing. The DFT code's cutoffs are the middle of a smooth edge, and its single points have its search for lower electronic states. The slab's runs have no spin.", "slab": "The slab was cut from the bulk crystal, with 3 Si–Co–Si trilayers. The lowest is held at the bulk's places. Its cell has 54 Si and 27 Co, and one adsorbate on one side, which is 0.91 per nm².", "search": "The learned potential PET-MAD with D3 and another learned potential proposed poses from 208 starts and 48 further moves. DFT took a few steps in 10 trials, and went on to relax 4. The search was for the whole molecule, and didn't look for its reactions, whose products may lie much lower. Starts were put in contact, so a barrier may lie between the gas and a structure here.", "known_errors": "This sort of face wasn't checked against measurements. On others r²SCAN+rVV10 mostly bound small adsorbates too strongly, with mean errors of 23% for atoms, radicals and CO on bare metals, 31% for other molecules there and 41% on bare conducting compounds. Against the RPA on its own structures, on Cu, Ru, Mo and TiN, r²SCAN+rVV10 bound molecules more strongly by 0.42 eV on average (44%, in 38 cases), and atoms and radicals by 0.45 eV (12%, in 17). rev-vdW-DF2 did so by 21% and 13%. In 70 random cases, two searches that were at least as thorough as this one differed by over 0.05 eV in five (by up to 1.2 eV, or about 50%), and in a sixth only one of them found a minimum with the molecule whole. So a lower structure is missed in a few per cent or more. In 25 cases, 1.3 to 2 times the area moved the energy by 0.02 eV on average (1%), and 0.19 at most. On ten metallic faces two more held layers moved CO's and O's energies by 0.06 eV on average (2%), and by 0.13 at most.", "adsorption_energy_eV": {"r²SCAN+rVV10": -0.19, "rev-vdW-DF2": -0.16, "vdW-DF2": -0.17}, "agreement": "The 3 functionals agree on the sign. They span 0.03 eV, or 16% of r²SCAN+rVV10's value.", "in_r²SCAN+rVV10": {"geometry": {"about": "A bond here is a distance within 0.4 Å of the sum of two covalent radii, or 0.3 Å with H.", "binding": "No atom of it is within bonding distance of the surface, and it has no ordinary hydrogen bond.", "pair_that_comes_nearest_to_a_bond_ang": {"adsorbate F to surface Si": 3.54}, "height_of_its_lowest_F_over_the_outermost_Si_ang": 3.13, "its_most_changed_bonds_free_and_adsorbed_ang": {"C–F": [[1.338, 1.341], [1.338, 1.341], [1.339, 1.336]], "C–H": [[1.091, 1.092]]}, "largest_move_in_the_slab_but_for_H_ang": {"Co": 0.01}, "shortest_distance_to_its_periodic_images_ang": 9.09}, "parts_of_the_energy_eV": {"straining_the_slab": 0.0, "straining_the_adsorbate": 0.0, "joining_the_two_in_those_shapes": -0.19}, "rVV10's_term_within_the_whole_eV": -0.13, "bader_charges_e": {"net_on_the_adsorbate's_atoms": -0.04}, "dipole_of_the_free_adsorbate_debye": 1.56, "work_function_clean_and_covered_eV": [5.33, 5.57], "vibrations": {"about": "Harmonic and unscaled. The slab is fixed. Modes against the surface are rough, and those under 100 cm⁻¹ aren't listed.", "free_per_cm": [3102, 1376, 1375, 1133, 1128, 1125, 696, 503, 503], "adsorbed_per_cm": [3094, 1374, 1364, 1135, 1118, 1106, 693, 503, 502], "change_of_zero_point_energy_on_adsorption_eV": 0.01}, "structure": {"about": "In Å, from the slab's nearest atom, with z along the outward normal.", "cell_ang": [[11.259, 0.0, 0.0], [-5.629, 9.75, 0.0], [0.0, 0.0, 25.0]], "adsorbate": ["C 2.04 0.98 3.42", "H 1.24 1.45 2.83", "F 3.22 1.55 3.13", "F 2.12 -0.33 3.14", "F 1.81 1.12 4.72"], "nearest_atoms_of_the_slab": ["Si 0.00 0.00 0.00", "Si 1.88 3.25 0.00", "Si 3.75 0.00 -0.01", "Co 1.88 1.08 -0.66", "Si 1.88 -3.25 0.01", "Si 5.63 3.25 0.01", "Si 0.00 2.17 -1.45", "Co 5.63 1.08 -0.65", "Co 3.75 -2.17 -0.65", "Si -1.88 3.25 0.01"]}}, "as_the_other_functionals_relaxed_it": {"rev-vdW-DF2": {"lattice_longer_by_percent": 0.8, "distance_from_its_H_to_Si_ang": 3.4}, "vdW-DF2": {"lattice_longer_by_percent": 3.1, "distance_from_its_F_to_Si_ang": 3.68}}, "orbital_levels_from_the_vacuum_eV": {"about": "An empty level within 1.2 eV of the vacuum is left out.", "r²SCAN+rVV10": {"free_adsorbate": {"highest_filled": -9.95}}}, "runs_below": "They are those on the slab with its adsorbate, and any that ran out of memory. The references' had like inputs, and are left out with their warnings. The first steps were stopped after six on purpose, which the DFT code can call a failure.", "run_times": ["relaxations with a learned potential, and not DFT (86 atoms): 25 s on one shared H100.", "search for poses with the learned potential PET-MAD-S 1.6.0 and D3 (86 atoms): 996 s on 16 vCPUs (Intel Xeon).", "r²SCAN+rVV10 first steps from several poses in the DFT code, 3 runs (86 atoms): 558 to 1,451 s each on 8 vCPUs (AMD EPYC, Intel Xeon).", "r²SCAN+rVV10 relaxation, 2 runs (86 atoms): 92 to 95 s each on 8 vCPUs (AMD EPYC).", "r²SCAN+rVV10 forces at displaced structures, for vibrations, in the DFT code (86 atoms): 5,037 s on 8 vCPUs (Intel Xeon).", "r²SCAN+rVV10 single point, 4 runs (86 atoms): 516 to 1,086 s each on 8 vCPUs (Intel Xeon).", "rev-vdW-DF2 relaxation (86 atoms): 879 s on 8 vCPUs (Intel Xeon).", "rev-vdW-DF2 single point (86 atoms): 104 s on 8 vCPUs (Intel Xeon).", "vdW-DF2 relaxation (86 atoms): 1,213 s on 8 vCPUs (Intel Xeon).", "vdW-DF2 single point (86 atoms): 289 s on 8 vCPUs (Intel Xeon)."]}